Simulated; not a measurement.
{"property": "adsorption energy beyond DFT", "adsorbate": "RuO4", "adsorbate_name": "ruthenium tetroxide", "adsorbate_formula": "O4Ru", "surface": "Ru(0001), with a full layer of H in fcc hollows", "series": ["Adsorption of compounds of Ru on Ru(0001), with a full layer of H in fcc hollows, changing the ligands", "Adsorption of RuO4 on Ru(0001), changing how the surface is ended"], "definition": "The energy of the slab with one adsorbate, less those of the relaxed clean slab and the free adsorbate, so that a negative one means binding. It has no zero-point, thermal or spin–orbit term.", "slab": "The slab was cut from the bulk crystal, with 4 atomic layers. The lowest 2 are held at the bulk's places. Its cell has 64 Ru and 16 H, and one adsorbate on one side, which is 0.99 per nm².", "structures": "A value beyond DFT is from single points on r²SCAN+rVV10's lattice and structures, and not at its own minimum. The structure with the adsorbate is the lowest found in which it stays whole, from poses that learned potentials proposed. 1 of its O is bonded to 3 Ru of the surface; 1 of its O is bonded to 1 Ru of the surface. Within the slab 3 Ru–H bonds opened and 1 Ru–H bond formed.", "methods": {"RPA": "Exact exchange and the RPA's correlation on PBEsol's orbitals, with PAW, cutoffs of 570 eV for the orbitals and 200 eV for the response, and the DFT code's own corrections for that cutoff and for the mesh. It takes the whole slab, without spin, in a cell 24 Å high, with a shifted 2×2 mesh, and the free adsorbate in a box. The slab has Fermi–Dirac smearing of 0.1 eV.", "the functionals": "Plane-wave PAW DFT, with a dipole correction and Gaussian smearing of 0.2 eV, extrapolated to none. r²SCAN+rVV10 relaxed the slabs at a cutoff of 570 eV with a shifted 2×2 mesh, and their energies are single points with a shifted 3×3 mesh. rev-vdW-DF2 and vdW-DF2 each relaxed the lowest structure and its references again, with no search of its own (so a looser form may be lower in it) and with the slab scaled to its own lattice, at 510 eV (570 for vdW-DF2). The free adsorbate is in a box, at Γ with 0.01 eV of smearing. The DFT code's cutoffs are the middle of a smooth edge, and its single points have its search for lower electronic states. The slab's runs have no spin, and that with the adsorbate was tested for a magnetic state."}, "known_errors": {"beyond DFT": "This sort of face and adsorbate is unchecked against measurements. Against 16 measured energies of NH₃ and small organic molecules on Cu, Ag, Au and Pt, RPA erred by 0.12 eV (18%) on average, and missed our marks for changes between like cases; r²SCAN+rVV10 erred by 0.22 eV (31%) in the same cases. In tests of convergence alone, a finer mesh or a higher response cutoff moved the RPA by 0.01 eV (1%) on average.", "the functionals": "This sort of face wasn't checked against measurements. On others r²SCAN+rVV10 mostly bound small adsorbates too strongly, with mean errors of 23% for atoms, radicals and CO on bare metals, 31% for other molecules there and 41% on bare conducting compounds. Against the RPA on its own structures, on Cu, Ru, Mo and TiN, r²SCAN+rVV10 bound molecules more strongly by 0.42 eV on average (44%, in 38 cases), and atoms and radicals by 0.45 eV (12%, in 17). rev-vdW-DF2 did so by 21% and 13%. In 70 random cases, two searches that were at least as thorough as this one differed by over 0.05 eV in five (by up to 1.2 eV, or about 50%), and in a sixth only one of them found a minimum with the molecule whole. So a lower structure is missed in a few per cent or more. In 25 cases, 1.3 to 2 times the area moved the energy by 0.02 eV on average (1%), and 0.19 at most. On ten metallic faces two more held layers moved CO's and O's energies by 0.06 eV on average (2%), and by 0.13 at most."}, "notes": ["In r²SCAN+rVV10 the search also met a lower product of a reaction, so the whole adsorbate is at best metastable."], "adsorption_energy_eV": {"RPA": -0.69, "r²SCAN+rVV10": -1.06, "rev-vdW-DF2": -0.71, "vdW-DF2": -0.64}, "agreement": "All the methods agree on the sign.", "structure": {"about": "In Å, from the slab's nearest atom, with z along the outward normal.", "cell_ang": [[10.788, 0.0, 0.0], [-5.394, 9.343, 0.0], [0.0, 0.0, 24.0]], "adsorbate": ["Ru -0.28 -1.42 3.15", "O 1.11 -2.16 2.23", "O -1.18 -2.67 3.85", "O 0.27 -0.05 3.96", "O -1.16 -0.85 1.55"], "nearest_atoms_of_the_slab": ["Ru 0.00 0.00 0.00", "Ru -1.29 -2.27 -0.01", "H -0.17 -3.27 0.96", "H 1.43 -0.49 0.97", "Ru 1.38 -2.30 0.13", "Ru -2.60 0.01 0.01", "H 2.82 -3.14 1.03", "H -2.67 -3.10 1.00", "H 0.02 1.59 1.01", "H -2.65 1.59 1.03", "H -4.02 -0.75 1.00", "H -3.96 -2.30 1.74", "H 4.05 -0.79 1.08", "H 1.40 -5.39 1.07", "Ru -4.02 -2.32 0.14", "Ru 0.05 -4.70 0.00", "Ru 2.78 0.03 0.00", "Ru -1.31 2.38 0.01", "Ru 4.07 -2.32 0.00", "Ru 2.74 -4.66 0.01"]}, "run_times": ["the RPA on PBEsol's orbitals, in the DFT code (85 atoms): 207 s on one H100.", "the RPA on PBEsol's orbitals, in the DFT code (80 atoms): 182 s on one H200.", "the RPA on PBEsol's orbitals, for the free adsorbate, in the DFT code (5 atoms): 15 s on one H200."]}